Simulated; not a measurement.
{"formula": "SrIrGe2", "space_group": "Cmcm", "property": "orbital make-up of the electronic states", "method": {"name": "r²SCAN, with Löwdin's projections of the states", "program": "our DFT code", "known_error": "In our tests on 61 crystals, our DFT code and VASP agreed within 0.05 eV on a centre and 1 point on a share nine times in ten, but another choice of orbitals often changes a share by 10 to 60% of itself, and typically moves a centre by 0.1 eV, or by 0.3 for an early metal's d and 0.7 for a metal's p."}, "notes": ["Our DFT code projects the states on free atoms' orbitals, made orthogonal by Löwdin's method, and our own script averages over energy, so counts and shares are approximate.", "A shell's centre is the mean energy of the middle 80% of its filled states, over all its element's atoms, and its marks are the means around their 10% and 90% points. Its count includes its share of the bonds, so a formally empty shell has one too.", "Energies are from the Fermi level, and states are counted down to −12 eV, or −17 for Ge 4s and Ge 4p. A shell may have gaps between its marks, so its centre is a mean and needn't be a level. Weight in a distant band can pull a mark far out, and the centre too.", "Densities of states are of both spins, and are converged to about 5%, except beside narrow peaks and in dips. Those at the Fermi level are averaged over about 0.1 eV, so beside a steep edge they take in its tail.", "The rest of the states lies in shells that aren't named, such as most elements' outer s, or in no orbital, as between the atoms. Most metals' empty p shells aren't projected on, so their neighbours' counts and shares take in part of that weight.", "The empty d shell of Sr is projected on for the shares, and not for the counts.", "The d shell of Sr is wide enough to take in part of the neighbours' states, so its weight at the Fermi level can be too high.", "These states are calculated without spin–orbit coupling, which would split Ir 5d."], "caution": "The crystal's structure or ground state is in some doubt; see the notes after the results.", "values": {"filled_shells": {"Ir 5d": {"electrons_per_atom": 8.2, "centre_eV": -2.99, "lower_mark_eV": -5.5, "upper_mark_eV": -1.1}, "Ge 4s": {"electrons_per_atom": 1.5, "centre_eV": -8.67, "lower_mark_eV": -11.1, "upper_mark_eV": -3.0}, "Ge 4p": {"electrons_per_atom": 3.0, "centre_eV": -3.26, "lower_mark_eV": -7.0, "upper_mark_eV": -0.7}}, "states_at_the_fermi_level_per_eV_per_atom": 0.4, "mean_states_per_eV_per_atom_in_ranges_from_the_fermi_level": {"−1.5 to 0 eV": 0.51, "−0.3 to 0 eV": 0.39, "0 to 0.3 eV": 0.42, "0 to 1.5 eV": 0.33}, "shares_at_the_fermi_level_percent": {"Ge 4p": 39, "Ir 5d": 30, "Sr 4d": 19, "Ge 4s": 6, "the rest": 7}, "states_at_the_fermi_level_per_eV_per_atom_of_its_element": {"Sr 4d": 0.3, "Ir 5d": 0.48, "Ge 4s": 0.046, "Ge 4p": 0.31}}, "structure": {"cell": {"a": 4.078, "b": 11.66, "c": 7.106}, "sites": [["Sr", "4c", 0, 0.0591, 0.25], ["Ir", "4c", 0, 0.7858, 0.25], ["Ge", "8f", 0, 0.3336, 0.0502]], "relaxed_in": "r²SCAN", "starting_structure": "a calculated one from the Alexandria database"}, "ground_state": {"method": "r²SCAN", "program": "our DFT code", "energy_above_hull_meV_per_atom": 63, "magnetic_order": "none"}, "notes_on_the_results": {"notes": ["Within 1.5 eV of the Fermi level the density of states, per eV and atom and averaged over about 0.1 eV, is highest (0.76) at the lower end of that range. Within 1.5 eV of the Fermi level it is lowest (0.25) at +0.95 eV.", "The remaining notes are on the crystal's structure and ground state.", "Another structure of this formula, one from Alexandria in space group Cmcm too but with its atoms arranged differently, lies 53 meV per atom below the crystal."]}, "run_times": {"this_property": ["Our DFT code, r²SCAN single point with density of states, 2 runs (8 atoms, 405 k-points, 2,890-point k-mesh for the density of states): 22 to 32 s each on 16 vCPUs (AMD EPYC).", "Of these, the runs added for the analysis of the shells (methods run: r²SCAN) used 8.5 vCPU-minutes.", "Of these, the runs added for the analysis of the Fermi level (methods run: r²SCAN) used 5.9 vCPU-minutes.", "A calculation may also rest on runs that weren't added for it."]}}